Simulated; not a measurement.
{"formula": "Ag2PuO4", "space_group": "P2/m", "property": "relaxed structure and formation energy", "method": {"name": "r²SCAN", "program": "dft", "known_error": "On compounds of Pa to Cm in our tests, with or without rVV10, it missed over 50 measured formation enthalpies by 0.07 to 0.08 eV per atom and 147 volumes by 2.2% on average."}, "notes": ["A learned potential took the relaxation's first steps, and DFT finished it. No distortion of lower symmetry was looked for, except any that an order of spins or orbitals brings, so the crystal may be unstable against one.", "The values with spin–orbit coupling rest on a further run, with no atom moved and the spins started along c. All the others leave it out. With Pa to Cm we haven't tested the coupling's effect on the formation energy against measurement, and it can differ much between functionals and between programs.", "The hull is built from a list of measured and predicted phases of these elements, in the same method. Most of those were relaxed by a learned potential and then loosely by DFT, which in a few left the potential's cell as it was.", "In our tests the cohesive energies of 22 transition metals missed by 0.4 eV per atom on average, and a compound carries its elements' errors in proportion.", "In our tests the cohesive energies of Th to Cm missed by up to 1 eV per atom.", "The density takes Pu's mass number as 244.", "A label such as Ag1 counts that element's sites, in the structure's order.", "The formation energy is relative to fcc Ag, distorted δ-Pu (not its usual form, antiferromagnetic in r²SCAN, unlike the real metal) and O₂ molecules.", "Our list of phases has no other structure of this formula, so none was compared.", "A partly filled 5f shell has several states in r²SCAN, and a calculation can end in one that is up to 0.1 eV per atom above the lowest, with another gap and another ranking of the magnetic orders. An order of the 5f electrons can distort a crystal far more here than it really does: in our tests it strained a cubic one by 3.5%.", "The moments on plutonium are the spins alone, without the orbital moment, which opposes the spin and is usually as large or larger. The real moments on plutonium, and their order, may be quite different, or they may vanish.", "Plutonium has no stable isotope, so this crystal is radioactive.", "r²SCAN can choose the wrong magnetic order, or give one to a crystal that really has none."], "caution": "Some of these results are doubtful; see the notes after them.", "values": {"formation_energy_eV_per_atom": -1.56, "energy_above_hull_meV_per_atom": 63, "cohesive_energy_eV_per_atom": 4.47, "band_gap_eV": 0.74, "gap_is_direct": false, "least_direct_gap_eV": 0.76, "density_g_per_cm3": 6.75, "volume_Å3_per_atom": 18.41, "magnetic_order": "ferromagnetic", "kind_of_order_is_decided_in_this_method": false, "net_moment_μB_per_formula_unit": 2.0, "formation_energy_with_spin_orbit_eV_per_atom": -1.603, "band_gap_with_spin_orbit_eV": 0.76, "dimensions_of_bonding": 3, "is_polar": false, "nearest_neighbours_Å": {"Pu–O": 1.76, "Ag–O": 2.08}, "neighbours": {"Ag1": "2 O at 2.09 Å (180° apart)", "Ag2": "2 O at 2.08 Å (180° apart)", "Pu": "6 O (2 at 1.76 and 4 at 2.30 Å, the nearest two 180° apart) [PuO₆ octahedron, uneven bonds, angles 76 to 104°]", "O1": "2 Ag at 2.08 and 2.09 Å (105° apart) and 2 Pu at 2.30 Å", "O2": "1 Pu at 1.76 Å"}, "shortest_distances_of_other_pairs_Å": {"Ag–Ag": 3.31, "Ag–Pu": 3.62, "Pu–Pu": 3.62}, "lowest_mixture_of_other_formulas": [{"formula": "AgO", "space_group": "P2_1/c", "share_of_atoms": 0.571, "formation_energy_eV_per_atom": -0.156, "structure_is_from": "the Materials Project"}, {"formula": "PuO2", "space_group": "Fm-3m", "share_of_atoms": 0.429, "formation_energy_eV_per_atom": -3.581, "structure_is_from": "the Materials Project"}], "energy_above_that_mixture_meV_per_atom": 63}, "structure": {"cell": {"a": 6.265, "b": 3.624, "c": 6.355, "beta": 116.74}, "sites": [["Ag", "1a", 0, 0, 0], ["Ag", "1g", 0.5, 0, 0.5], ["Pu", "1e", 0.5, 0.5, 0], ["O", "2m", 0.3724, 0, 0.1368], ["O", "2n", 0.2234, 0.5, 0.7441]], "relaxed_in": "r²SCAN", "before_relaxation": {"source": "a calculated one from the Alexandria database", "space_group": "Cmmm", "cell": {"a": 7.1, "b": 10.372, "c": 3.621}, "sites": [["Ag", "4e", 0.25, 0.25, 0], ["Pu", "2c", 0.5, 0, 0.5], ["O", "4h", 0.2451, 0, 0.5], ["O", "4i", 0, 0.3628, 0]]}}, "notes_on_the_results": {"notes": ["Another state ties with parallel spins, which are shown by convention.", "The crystal's relaxation began in space group Cmmm with 7 atoms in the primitive cell, and didn't keep that symmetry.", "Through its 6 O, Pu shares edges with 2 Pu. That count leaves out Ag.", "The magnetic order is undecided, since the lowest states are too close to rank with confidence.", "The gap depends on the order: in r²SCAN and on the same k-points, another state, with opposed spins and no net moment, has a gap that is 0.06 eV wider.", "The band gap is indirect, from the zone-boundary point k = (0.5, 0.5, −0.5) to a point near k = (0.5, 0.3, 0). Both edges of the gap belong to the majority spin. The least direct gap within one spin lies at the zone-boundary point k = (0.5, 0.5, −0.5). r²SCAN puts the filled 5f levels of plutonium too high and the empty ones too low, so the real gap may be much wider than r²SCAN's, as it was by 1.5 to 2 eV in our tests of three dioxides. Here k is in the reciprocal axes of the conventional cell."]}, "run_times": {"relaxation_and_ground_state": ["The learned potential PET-OMat, first guess at the structure, which DFT may not use (7 atoms): 14 s on 4 vCPUs (Intel Xeon).", "r²SCAN single point, 19 runs: from 11 s (7 atoms, 80 k-points, spin-polarised) to 1.9 min (14 atoms, 112 k-points, spin-polarised, light settings) on 4 vCPUs, summing to 11 min.", "r²SCAN single point, 30 runs (spin-polarised): from 10 s (14 atoms, 5×5×5 k-mesh, light settings) to 77 s (14 atoms, 112 k-points, light settings) on 16 vCPUs, summing to 16 min.", "r²SCAN relaxation, 5 runs (spin-polarised): from 25 s (7 atoms, 144 k-points, 2 steps) to 1.9 min (14 atoms, 72 k-points, 11 steps) on 16 vCPUs, summing to 4.6 min.", "r²SCAN single point with band energies, 2 runs (7 atoms, 288 k-points, spin-polarised): 23 s (bands at 39 k-points) and 43 s (bands at 276 k-points) on 16 vCPUs (Intel Xeon).", "r²SCAN single point with band energies, 2 runs (7 atoms, spin-polarised): 20 s (96 k-points, bands at 18 k-points) and 55 s (288 k-points, bands at 17 k-points) on 4 vCPUs (AMD EPYC).", "r²SCAN+SOC single point with band energies (7 atoms, 96 k-points, bands at 18 k-points): 20 s on 16 vCPUs (AMD EPYC).", "Together these used 6.7 vCPU-hours."]}}